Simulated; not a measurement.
{"formula": "Ga2O3", "space_group": "R-3c", "property": "band gap", "method": {"name": "HSE06, without phonons or spin–orbit coupling, but for the values that name the coupling", "program": "dft"}, "notes": ["HSE06's band edges were sought on its k-mesh, at points where the ground state's bands lie at or near their edges, and where its own levels pointed to a narrower gap. So a place that symmetry doesn't fix is usually taken from those bands, and is only rough.", "Coordinates of k are in the reciprocal axes of the conventional cell.", "The remaining notes are on the crystal's structure and ground state.", "The measured crystal that matches it was made under high pressure, and may be only metastable at normal pressure.", "A real form can lie above another if it is made at high pressure or temperature. DFT can also misrank two forms, as r²SCAN puts rutile above anatase, and hcp Co above bcc."], "caution": "The crystal's structure or ground state is in some doubt; see the notes after the results.", "values": {"band_gap_eV": 4.63, "gap_type": "indirect", "valence_top_at": "near k = (0.17, 0.17, 0)", "conduction_bottom_at": "Γ", "least_direct_gap_eV": 4.87, "least_direct_gap_at": "Γ", "band_gap_with_spin_orbit_eV": 4.63}, "measured": ["The measured band gap is 5.41 ± 0.15 eV, at an unstated temperature, by photoelectron energy loss, on a film, taken here to be of the form with space group R-3c (Bhuiyan et al., 2021).", "The measured least direct gap is 5.46 eV, for light polarised in the basal plane, at room temperature, by spectroscopic ellipsometry, on a film (Hilfiker et al., arXiv:2101.06595, 2021).", "The measured optical gap is about 5.4 eV, from a Tauc plot, at room temperature, by optical transmission, on a film, taken here to be of the form with space group R-3c (Jinno et al., arXiv:2007.03415, 2020).", "A measured gap includes the effects of vibrations and of spin–orbit coupling, which usually narrow it, and an optical one is lower again by the exciton's binding. Where the gap is indirect, a value that isn't said to be direct or indirect may be the lowest direct gap.", "A measured optical gap includes the effect of vibrations, which usually narrow it, by as much as 1 eV in the widest gaps. The exciton's binding lowers it too, and only some calculations include that. It can lie above a calculated one where the gap is indirect or forbidden, or where it is read from a Tauc plot, which depends on the kind of transition that is assumed.", "Measured: band gap 5.1 eV (α, corundum).", "Measured: smallest direct gap 5.3 eV (α (corundum))."], "structure": {"cell": {"a": 4.984, "c": 13.443}, "sites": [["Ga", "12c", 0, 0, 0.1446], ["O", "18e", 0.3036, 0, 0.25]], "relaxed_in": "r²SCAN", "starting_structure": "a measured one from the Crystallography Open Database"}, "ground_state": {"method": "r²SCAN", "program": "dft", "energy_above_hull_meV_per_atom": 18, "band_gap_eV": 3.55, "magnetic_order": "none"}, "notes_on_the_results": {"notes": ["Spin–orbit coupling doesn't change the gap in r²SCAN on this structure, and so is taken not to change HSE06's.", "The remaining notes are on the crystal's structure and ground state.", "The crystal lies 18 meV per atom above another structure of this formula, a measured one (COD 2004987) in space group C2/m."], "on_the_method": {"known_error": "In our tests on crystals other than halides to which it gave 4 to 6 eV, HSE06 missed 14 measured band gaps by 0.4 eV on average, nearly always too narrow, and 28 edges of absorption by as much, either way."}}, "run_times": {"this_property": ["HSE06 single point with band energies (10 atoms, 4×4×4 k-mesh, bands at 1 k-point): 8 s on 16 vCPUs (AMD EPYC).", "r²SCAN+SOC single point with band energies (10 atoms, 98 k-points, with a search for the band edges): 35 s on 16 vCPUs (AMD EPYC).", "Together these used 11 vCPU-minutes.", "Of these, the runs added for a study of the band edges with spin–orbit coupling used 9.3 vCPU-minutes."]}}